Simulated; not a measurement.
{"formula": "Sc2Te3", "space_group": "Immm", "property": "a calculation that gave no result", "of": {"calculation": "an absorption spectrum with spin–orbit coupling", "settings": {"gap": "HSE06", "wavelength": 589, "thickness": 500}}, "method": {"name": "an absorption spectrum with spin–orbit coupling, for the crystal as relaxed in r²SCAN+rVV10", "program": "dft"}, "notes": ["The remaining notes are on the crystal's structure and ground state.", "With spin–orbit coupling a gap in r²SCAN+rVV10 is usually too narrow, so it needn't be nearer the real one than the gap without."], "caution": "The crystal's structure or ground state is in some doubt; see the notes after the results.", "structure": {"cell": {"a": 4.085, "b": 5.829, "c": 12.594}, "sites": [["Sc", "4i", 0, 0, 0.1639], ["Te", "2b", 0, 0.5, 0.5], ["Te", "4j", 0.5, 0, 0.3276]], "relaxed_in": "r²SCAN+rVV10", "starting_structure": "a calculated one from the Alexandria database"}, "ground_state": {"method": "r²SCAN+rVV10", "program": "dft", "energy_above_hull_meV_per_atom": 36, "magnetic_order": "none"}, "notes_on_the_results": {"notes": ["With spin–orbit coupling r²SCAN's bands have no gap, against 0.26 eV without it, and a metal's spectrum with the coupling hasn't been set up here.", "The remaining notes are on the crystal's structure and ground state.", "The crystal lies 36 meV per atom above another structure of this formula, a measured one (COD 9008008) in space group Fddd.", "In r²SCAN+rVV10, a gap as narrow as this crystal's is often half the real one, or less."]}, "run_times": {"this_calculation": ["r²SCAN single point, 2 runs (5 atoms): 6 s (64 k-points) and 7 s (243 k-points) on 4 vCPUs (AMD EPYC).", "r²SCAN single point with band energies, 2 runs (5 atoms, 144 k-points): 6 s (bands at 18 k-points) and 12 s (bands at 163 k-points) on 4 vCPUs (AMD EPYC).", "r²SCAN+SOC single point with band energies (5 atoms, 120 k-points, with a search for the band edges over many further k-points): 9 s on 16 vCPUs (AMD EPYC).", "Together these used 4.5 vCPU-minutes."]}}